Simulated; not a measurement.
{"formula": "Na2MgZn2Se4", "space_group": "C2/m", "property": "electric field gradients and quadrupole couplings", "method": {"name": "r²SCAN", "program": "dft", "known_error": "In our tests on 74 crystals, 83 quadrupole couplings of various elements lay typically 10% from the measured ones, and within 25% four times in five, though small ones can be far off."}, "notes": ["The gradients are for atoms at rest. Vzz is the tensor's principal value of largest size. A coupling is the size of eQVzz/h, for the isotope's tabulated quadrupole moment Q (Stone, IAEA, INDC(NDS)-0833, 2021). A site's number counts its element's sites in the structure's order.", "The remaining notes are on the crystal's structure and ground state.", "The gap in r²SCAN is typically 20 to 30% too narrow, by our tests."], "structure": {"cell": {"a": 15.253, "b": 3.904, "c": 7.556, "beta": 114.66}, "sites": [["Na", "4i", 0.1193, 0, 0.5414], ["Mg", "2a", 0, 0, 0], ["Zn", "4i", 0.3277, 0, 0.0207], ["Se", "4i", 0.2187, 0, 0.2033], ["Se", "4i", 0.4937, 0, 0.2418]], "relaxed_in": "r²SCAN", "starting_structure": "a calculated one from the Alexandria database"}, "values": {"sites": {"Na": {"Vzz_1e21_V_per_m2": 0.67, "asymmetry": 0.25, "Vzz_axis": "at 86° to its shortest bond (to Se)", "isotope": "23Na", "quadrupole_coupling_size_MHz": 1.7, "highest_NQR_line_MHz": 0.857}, "Mg": {"Vzz_1e21_V_per_m2": 2.25, "asymmetry": 0.06, "isotope": "25Mg", "quadrupole_coupling_size_MHz": 10.8, "highest_NQR_line_MHz": 3.24}, "Zn": {"Vzz_1e21_V_per_m2": -3.49, "asymmetry": 0.27, "isotope": "67Zn", "quadrupole_coupling_size_MHz": 10.3, "highest_NQR_line_MHz": 3.04}, "Se1": {"Vzz_1e21_V_per_m2": -7.17, "asymmetry": 0.37}, "Se2": {"Vzz_1e21_V_per_m2": 13.6, "asymmetry": 0.42}}}, "ground_state": {"method": "r²SCAN", "program": "dft", "energy_above_hull_meV_per_atom": 46, "magnetic_order": "none"}, "run_times": {"this_property": ["r²SCAN single point with electric field gradients (9 atoms, 200 k-points): 9 s on 4 vCPUs (AMD EPYC)."]}}